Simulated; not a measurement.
{"formula": "Sb2XeF12", "space_group": "P2_1", "property": "Mössbauer parameters", "of": {"nucleus": "121Sb"}, "method": {"name": "r²SCAN+rVV10", "program": "dft", "known_error": "In our tests its isomer shifts missed 16 measured ones by 0.5 mm/s on average, and its quadrupole couplings missed 83 measured ones of various elements, three of them Sb's, by 10% in the median."}, "notes": ["The parameters are for atoms at rest. Velocities are for the γ ray of 37.13 keV. The coupling is eQVzz, for the ground level's tabulated quadrupole moment Q of −543 mb (Stone, IAEA, INDC(NDS)-0833, 2021). A site's number counts its element's sites in the structure's order.", "The isomer shift is against InSb, from the density at the nucleus by a straight line that is fitted to the measured shifts of 16 sites. In our tests that line put InSb itself at +0.47 mm/s, and not at zero. How well it ranks similar crystals hasn't been tested.", "Spin–orbit coupling is left out, which can move the gradients at and beside Sb and Xe. In our tests it moved some heavy elements' by next to nothing, and Bi's in Bi₂Se₃ by over half.", "The remaining notes are on the crystal's structure and ground state.", "In a crystal of molecules, the gap in r²SCAN+rVV10 was typically 35 to 45% narrower than by G₀W₀ in our tests.", "With spin–orbit coupling a gap in r²SCAN+rVV10 is usually too narrow, so it needn't be nearer the real one than the gap without."], "values": {"sites": {"Sb1": {"isomer_shift_mm_per_s": 9.63, "quadrupole_coupling_mm_per_s": 5.12, "Vzz_1e21_V_per_m2": -11.7, "asymmetry": 0.63, "Vzz_axis": "towards a neighbouring F"}, "Sb2": {"isomer_shift_mm_per_s": 9.53, "quadrupole_coupling_mm_per_s": -6.11, "Vzz_1e21_V_per_m2": 13.9, "asymmetry": 0.1, "Vzz_axis": "towards a neighbouring F"}}, "mean_isomer_shift_mm_per_s": 9.58}, "structure": {"cell": {"a": 7.091, "b": 9.098, "c": 8.034, "beta": 108.47}, "sites": [["Sb", "2a", 0.0499, 0, 0.1363], ["Sb", "2a", 0.3098, 0.2599, 0.6982], ["Xe", "2a", 0.3228, 0.7695, 0.7057], ["F", "2a", 0.0798, 0.6105, 0.7196], ["F", "2a", 0.133, 0.3614, 0.51], ["F", "2a", 0.1352, 0.3372, 0.8458], ["F", "2a", 0.1533, 0.5633, 0.0594], ["F", "2a", 0.1498, 0.8738, 0.0019], ["F", "2a", 0.1357, 0.0991, 0.6511], ["F", "2a", 0.2153, 0.9256, 0.3485], ["F", "2a", 0.2154, 0.1602, 0.1416], ["F", "2a", 0.4498, 0.4354, 0.7746], ["F", "2a", 0.4572, 0.1674, 0.9066], ["F", "2a", 0.4682, 0.1933, 0.5671], ["F", "2a", 0.4793, 0.405, 0.3102]], "relaxed_in": "r²SCAN+rVV10", "starting_structure": "a measured one from the Crystallography Open Database"}, "ground_state": {"method": "r²SCAN+rVV10", "program": "dft", "energy_above_hull_meV_per_atom": 1, "magnetic_order": "none"}, "notes_on_the_results": {"notes": ["By Löwdin's projections, Sb1's valence shell holds 0.88 s and 1.44 p electrons, of which the p orbital along the axis of Vzz holds 0.48 electrons, and the two across it 0.48 each on average; Sb2's valence shell holds 0.88 s and 1.45 p electrons, of which the p orbital along the axis of Vzz holds 0.48 electrons, and the two across it 0.48 each on average. These counts move charge from anions to cations, so they compare only between sites with like neighbours, and to about 0.03 electron. In our tests an imbalance of under 0.2 electron followed the gradient poorly. In a few test crystals an s electron was worth about −19 mm/s of shift, and a p electron +1.", "The remaining notes are on the crystal's structure and ground state.", "Its volume ends 6% smaller than in the measured structure from which it began. The calculation leaves out thermal and zero-point expansion."]}, "run_times": {"this_property": ["r²SCAN+rVV10 single point with electric field gradients (30 atoms, 80 k-points): 39 s on 16 vCPUs (AMD EPYC).", "r²SCAN+rVV10 single point (30 atoms, 80 k-points): 53 s on 16 vCPUs (Intel Xeon).", "Together these used 25 vCPU-minutes."]}}